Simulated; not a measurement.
{"step": "CH3CHCH3* → CH3CHCH2* + H*", "face": "C54-TiSi₂(111)", "about": "Part of a network of reactions for the thermal atomic layer deposition of TiSi2 on itself. The slab was cut from the crystal at rev-vdW-DF2's lattice (a = 4.805, b = 8.267, c = 8.541 Å), and is 6.9 Å thick, with its lowest 42% of atoms held and Si outermost. In rev-vdW-DF2 it had the lowest surface energy of 26 endings of 9 low-index faces that aren't polar, each in its smallest cell, at chemical potentials midway between those of the film's equilibria with its two neighbouring solids. In rev-vdW-DF2's tests of this slab with Cl, CO and an adatom, a finer k-mesh than the energies' moved an energy of adsorption by up to 0.01 eV (1.1%), a wider cell (where the site was the same) by 0.006 eV (0.5%), and more held layers by 0.04 eV (3.5%), where the percentages are of those energies' mean size. The film is taken to be this form of the crystal, though it may grow in another, or be amorphous.", "method": "Plane-wave PAW DFT in our DFT code. rev-vdW-DF2 made the structures and vibrations, from starts that learned potentials proposed, and r²SCAN+rVV10, optB88-vdW and RPBE are single points on those structures. optB88-vdW is close kin to rev-vdW-DF2, so their agreement shows little, and RPBE has no dispersion, so it binds large fragments too weakly. A star marks what is adsorbed. Each fragment is alone in its cell on a clean face, where a film that grows is crowded and rough. Energies are electronic, with no zero-point energy unless they say so. The slab is Ti24Si48, with its lowest 30 atoms held, in a cell of 1.36 nm² by 25 Å, with a dipole correction. Its k-mesh is 2×2 shifted for structures and 3×3 for energies, which are extrapolated from a Gaussian smearing of 0.2 eV. Each energy had a search for lower electronic states. rev-vdW-DF2's also tested for a magnet, and the other methods have spin only where it found one. Wavenumbers are with the slab held still, so by the reduced mass the stretch of a bond to one of its atoms is too low, by up to about half where that atom is much the lighter. Reactants and products are each at their lowest found, and apart, from runs that aren't among those timed here. Atoms count as bonded within 1.22 times the sum of their covalent radii plus 0.1 Å, and hollows of different stacking aren't told apart.", "search": "The learned potential PET-MAD began 18 scans and 40 guesses with the bonds half made, and refined the lowest, which it also tried at 24 other places. Another learned potential climbed from 32 copies of the lowest tops. DFT tried 3 of the lowest paths, and a lower one may exist. Moves between sites and conformers are taken to be faster than the step. One calculator jumped between all these structures, which is the likely cause of any warning on its trajectory's energy.", "known_errors": ["Against 15 barriers of small molecules on Ru, Rh, Ir and NiAl, derived from measurements (three are those of functionals that match molecular beams, one of them RPBE), the mean absolute error was 0.41 eV (46% of the mean size) in rev-vdW-DF2, 0.50 (55%) in r²SCAN+rVV10, 0.35 (39%) in optB88-vdW and 0.16 (18%) in RPBE. On average rev-vdW-DF2 put the 7 from the gas 0.56 eV (77%) too low, the 5 splittings on the surface 0.29 eV (31%) too low and the 3 recombinations 0.28 eV (22%) too high. In rev-vdW-DF2, 29 differences between them of over 0.2 eV (0.87 on average) were 58% off, and 86% had the right sign. So rev-vdW-DF2 missed our pass mark (0.2 eV and 25%, with differences under 50% off and 85% right in sign). RPBE met it. Trends between faces are barely tested. No measured case had a halogen, a precursor or a large ligand, or was on Mo or a silicide.", "A random 162 steps were searched again on PET-MAD alone, about three times as hard and from another seed. In rev-vdW-DF2 its top was over 0.1 eV lower (about 14% of a typical barrier) in 24, and that much higher in 11. Only 10 of the lower ones were converged saddles that lead to the products, and those were at most 0.5 eV lower.", "As a test of the program alone, VASP made r²SCAN+rVV10 single points on the same structures for 1099 steps of smaller fragments without spin. Its barriers differed from our DFT code's by a mean 0.004 eV (0.6% of their mean size), and by at most 0.03."], "outcome": "The top is a saddle that was converged on DFT's forces, with a negative curvature along its mode. DFT relaxations from its two sides gave the structures before and after it. Those could stop at 0.05 eV/Å, so either may be a shelf and no true minimum.", "top_above_the_reactants_eV": {"rev-vdW-DF2": 1.34, "r²SCAN+rVV10": 1.44, "optB88-vdW": 1.37, "RPBE": 1.43, "range": "0.10 eV, 7% of their mean size (0.10 eV without RPBE)"}, "reaction_energy_eV": {"rev-vdW-DF2": 0.4, "r²SCAN+rVV10": 0.42, "optB88-vdW": 0.41, "RPBE": 0.62, "range": "0.22 eV, 48% of their mean size (0.02 eV without RPBE)", "signs": "agree"}, "rates": {"about": "By transition-state theory, at kT/h over the highest in free energy of the top and the two sides, with no tunnelling, diffusion or count of equivalent paths. Where two fragments meet, a constant is per site, and is to be multiplied by both coverages. The adsorbate's atoms vibrate harmonically on a rigid slab, with imaginary modes and those under 50 cm⁻¹ raised to that, which understates the entropy of what is loosely bound.", "°C": [200, 300, 400], "forward": {"rev-vdW-DF2_zero_point_change_to_the_top_eV": -0.15, "rev-vdW-DF2_prefactor_over_the_top_at_300_°C_per_s": "1.6e+12", "log10_rate_constant_per_s": {"rev-vdW-DF2": [-0.5, 1.8, 3.4], "r²SCAN+rVV10": [-1.5, 0.9, 2.6], "optB88-vdW": [-0.8, 1.5, 3.1], "RPBE": [-1.4, 1.0, 2.7], "range": [1.0, 0.9, 0.8], "range_without_RPBE": [1.0, 0.9, 0.8]}}, "backward": {"rev-vdW-DF2_zero_point_change_to_the_top_eV": -0.03, "rev-vdW-DF2_prefactor_over_the_top_at_300_°C_per_s": "1.5e+13", "log10_rate_constant_per_s": {"rev-vdW-DF2": [3.4, 5.2, 6.4], "r²SCAN+rVV10": [2.7, 4.6, 5.9], "optB88-vdW": [3.2, 5.0, 6.3], "RPBE": [4.9, 6.4, 7.4], "range": [2.2, 1.8, 1.5], "range_without_RPBE": [0.7, 0.6, 0.5]}}}, "in_rev-vdW-DF2": {"apart": {"CH3CHCH3*": "C to 1 Si", "CH3CHCH2*": "C to 1 Si and 1 Ti; C to 1 Si", "H*": "H to 1 Si and 1 Ti"}, "along_the_path": {"before": {"eV_against_the_top_on_the_structures_mesh": -1.26, "parting_C7–H10_Å": 1.1, "bonded": "C to 1 Si"}, "top": {"eV_against_the_top_on_the_structures_mesh": 0.0, "parting_C7–H10_Å": 1.86, "bonded": "C to 1 Si; C to 1 Ti; H to 1 Si and 1 Ti"}, "after": {"eV_against_the_top_on_the_structures_mesh": -0.4, "parting_C7–H10_Å": 2.67, "bonded": "C to 1 Si; C to 1 Si and 1 Ti; H to 1 Si and 1 Ti"}}, "at_the_top": {"bonds_to_the_slab_Å": {"C5–Si(s)": [1.91], "C7–Ti(s)": [2.51], "H10–Si(s)": [1.69], "H10–Ti(s)": [1.85]}, "own_bonds_Å": {"C1–C5": 1.52, "C5–C7": 1.52}, "bader_charge_e": -1.27, "bader_charges_e": {"C1": 0.03, "C5": -0.59, "C7": -0.27}, "work_function_eV": {"clean": 4.68, "with_it": 4.45}, "d_band_centre_of_the_bonded_atoms_when_clean_eV": 1.13, "largest_move_of_a_slab_atom_Å": 0.44, "wavenumbers_cm-1": "338i 86 100 203 230 296 326 396 529 599 831 891 916 924 1034 1053 1087 1144 1255 1353 1369 1432 1435 1444 2904 2913 2945 2967 2997 3022", "structure_Å": "C1 0.00 0.00 2.57; H2 0.87 -0.17 1.91; H3 -0.47 -0.98 2.76; H4 0.39 0.39 3.53; C5 -0.99 0.99 1.96; H6 -1.88 1.09 2.60; C7 -0.40 2.33 1.59; H8 -1.15 3.14 1.58; H9 0.47 2.64 2.20; H10 1.02 1.87 0.49; Si(s) -1.52 0.59 0.17; Ti(s) -0.01 2.58 -0.87; Si(s) 1.95 1.09 -0.68"}}, "run_times": ["a search for a fragment's poses with the learned potential PET-MAD (82 atoms): 415 s on 16 vCPUs (AMD EPYC).", "a search for a step's saddles with the learned potential PET-MAD (82 atoms): 815 s on 16 vCPUs (AMD EPYC).", "rev-vdW-DF2 search for a saddle and its ends in our DFT code, with the learned potential PET-MAD choosing the steps (82 atoms): 1,084 s on 16 vCPUs (Intel Xeon).", "rev-vdW-DF2 relaxation of a slab in our DFT code (72 atoms): 25 s on 16 vCPUs (AMD EPYC).", "rev-vdW-DF2 single point on a slab in our DFT code, with a search for lower electronic states, 3 runs (72 to 82 atoms): 14 to 272 s each on 16 vCPUs (AMD EPYC).", "r²SCAN+rVV10 single point on a slab in our DFT code, with a search for lower electronic states, 2 runs (72 to 82 atoms): 85 to 114 s each on 16 vCPUs (AMD EPYC).", "optB88-vdW single point on a slab in our DFT code, with a search for lower electronic states, 2 runs (72 to 82 atoms): 27 to 47 s each on 16 vCPUs (AMD EPYC).", "RPBE single point on a slab in our DFT code, with a search for lower electronic states, 2 runs (72 to 82 atoms): 19 to 56 s each on 16 vCPUs (AMD EPYC, Intel Xeon).", "searches for saddles and their ends with a learned potential, and not DFT (82 atoms): 23 s on one shared H100.", "rev-vdW-DF2 force constants of an adsorbate by finite differences in our DFT code, 2 runs (82 atoms): 321 to 439 s each on 16 vCPUs (AMD EPYC)."]}